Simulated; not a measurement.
{"formula": "LiLaSbH", "space_group": "P4/nmm", "property": "band gap", "method": {"name": "HSE06, without phonons or spin–orbit coupling, but for the values that name the coupling", "program": "dft", "known_error": "In our tests on 27 semiconductors to which it gave under 1 eV, HSE06 missed the measured gap by 0.2 eV on average."}, "notes": ["The change that spin–orbit coupling makes to the gap is from HSE06 made self-consistent with it.", "In our tests on 16 gaps under 4 eV, HSE06 with the coupling was 0.2 eV narrower than measured on average, and it can be 1 eV narrower in an ionic crystal."], "values": {"band_gap_eV": 0.39, "gap_type": "indirect", "valence_top_at": "Z", "conduction_bottom_at": "Γ", "least_direct_gap_eV": 0.43, "least_direct_gap_at": "Z", "band_gap_with_spin_orbit_eV": 0.31, "least_direct_gap_with_spin_orbit_eV": 0.36}, "structure": {"origin_choice": 2, "cell": {"a": 4.385, "c": 8.389}, "sites": [["Li", "2a", 0.75, 0.25, 0], ["La", "2c", 0.25, 0.25, 0.3627], ["Sb", "2c", 0.25, 0.25, 0.7909], ["H", "2b", 0.75, 0.25, 0.5]], "relaxed_in": "r²SCAN", "starting_structure": "a calculated one from the Alexandria database"}, "ground_state": {"method": "r²SCAN", "program": "dft", "energy_above_hull_meV_per_atom": 21, "band_gap_eV": 0.4, "band_gap_with_spin_orbit_eV": 0.33, "magnetic_order": "none"}, "notes_on_the_results": {"notes": ["The coupling changes the ground state's gap by at most a third, and on average narrows its direct gaps by under a third of the least one, so the bands are taken not to be inverted by it.", "The remaining notes are on the crystal's structure and ground state.", "The crystal lies 21 meV per atom above another structure of this formula, one from our own calculations in space group P-6m2."]}, "run_times": {"this_property": ["HSE06 single point with band energies (8 atoms, 108 k-points, bands at 3 k-points): 9 s on 16 vCPUs (AMD EPYC).", "HSE06+SOC single point with band energies (8 atoms, 108 k-points, bands at 1 k-point): 90 s on 16 vCPUs (Intel Xeon).", "Together these used 26 vCPU-minutes."]}}